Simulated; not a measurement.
{"formula": "CsBaAs", "space_group": "Pnma", "property": "electric field gradients and quadrupole couplings", "method": {"name": "r²SCAN+rVV10", "program": "dft", "known_error": "In our tests on 74 crystals, 83 quadrupole couplings of various elements lay typically 10% from the measured ones, and within 25% four times in five, though small ones can be far off."}, "notes": ["The gradients are for atoms at rest. Vzz is the tensor's principal value of largest size. A coupling is the size of eQVzz/h, for the isotope's tabulated quadrupole moment Q (Stone, IAEA, INDC(NDS)-0833, 2021).", "The remaining notes are on the crystal's structure and ground state.", "The gap in r²SCAN+rVV10 is typically 20 to 30% too narrow, by our tests."], "caution": "Some of these results are doubtful; see the notes after them.", "structure": {"cell": {"a": 9.326, "b": 5.536, "c": 9.364}, "sites": [["Cs", "4c", 0.0109, 0.25, 0.1673], ["Ba", "4c", 0.1533, 0.25, 0.585], ["As", "4c", 0.303, 0.25, 0.8993]], "relaxed_in": "r²SCAN+rVV10", "starting_structure": "a calculated one from the Open Quantum Materials Database"}, "values": {"sites": {"Cs": {"Vzz_1e21_V_per_m2": 4.89, "asymmetry": 0.99, "isotope": "133Cs", "quadrupole_coupling_size_MHz": 0.406, "highest_NQR_line_MHz": 0.078}, "Ba": {"Vzz_1e21_V_per_m2": 7.19, "asymmetry": 0.36, "isotope": "137Ba", "quadrupole_coupling_size_MHz": 41.0, "highest_NQR_line_MHz": 21.0}, "As": {"Vzz_1e21_V_per_m2": 1.99, "asymmetry": 0.18, "Vzz_axis": "at 74° to its shortest bond (to Ba)", "isotope": "75As", "quadrupole_coupling_size_MHz": 15.0, "highest_NQR_line_MHz": 7.53}}}, "ground_state": {"method": "r²SCAN+rVV10", "program": "dft", "energy_above_hull_meV_per_atom": 0, "magnetic_order": "none"}, "notes_on_the_results": {"notes": ["By Löwdin's projections, As's p orbital along the axis of Vzz holds 1.32 electrons, and the two across it 1.34 each on average. These counts move charge from anions to cations, so they compare only between sites with like neighbours, and to about 0.03 electron. In our tests an imbalance of under 0.2 electron followed the gradient poorly.", "Where the asymmetry is near 1, Vzz's sign and axis say little."]}, "run_times": {"this_property": ["r²SCAN+rVV10 single point with electric field gradients (12 atoms, 90 k-points): 71 s on 4 vCPUs (Intel Xeon).", "r²SCAN+rVV10 single point (12 atoms, 90 k-points): 83 s on 4 vCPUs (Intel Xeon).", "Together these used 10 vCPU-minutes."]}}